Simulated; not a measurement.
{"formula": "Sr3AlAs3", "space_group": "Cmce", "property": "phonon spectrum", "method": {"name": "harmonic phonons by finite displacements in r²SCAN+rVV10", "program": "The DFT code for the forces and phonopy 4.13 for the interpolation, with our own scripts for the force constants and sums", "known_error": "In our tests of r²SCAN on insulators without moments, the highest optical frequency at Γ, without any longitudinal shift, was typically 1.3% from the measured one (91 crystals) and the entropy at 298 K 1.2% (62), with nine in ten within about 6 and 4%, but one soft polar mode was 30% too low."}, "notes": ["The force constants are from frozen waves at 6 distinct wavevectors, on a superlattice that is at least 13 Å across.", "The LO–TO splitting is from Born charges and ε∞ found by perturbation theory with r²SCAN.", "The optical frequencies at Γ are without the shift of the longitudinal modes.", "The sums over the modes are given whether or not the crystal survives to each temperature, and leave out anharmonicity and thermal expansion.", "An instability between the calculated wavevectors could be missed, as could a weak one to a uniform strain.", "The Debye temperature is that of a Debye spectrum with the same mean frequency, and can lie far from the usual one, which rests on the sound waves.", "The dispersion's lines are in the reciprocal axes of the conventional cell, and run from Γ up to the wave that doubles the primitive cell. A point with * is interpolated, which is least sure for the lowest branches, and can make a real mode imaginary. At ζ = 0 the longitudinal modes have their shift for that direction.", "Wavevectors q are in the reciprocal axes of the conventional cell.", "The remaining notes are on the crystal's structure and ground state.", "The gap in r²SCAN+rVV10 is typically 20 to 30% too narrow, by our tests."], "caution": "The crystal's structure or ground state is in some doubt; see the notes after the results.", "values": {"has_imaginary_modes": false, "highest_frequency_cm-1": 358, "optical_frequencies_at_gamma_cm-1": [45, 45, 49, 55, 65, 68, 70, 73, 74, 80, 81, 84, 86, 86, 87, 89, 93, 94, 95, 96, 102, 102, 102, 103, 106, 106, 108, 109, 112, 115, 116, 118, 118, 118, 118, 119, 119, 122, 123, 128, 129, 130, 131, 132, 132, 135, 135, 136, 138, 140, 141, 142, 144, 145, 146, 147, 147, 148, 149, 150, 153, 155, 163, 166, 169, 193, 196, 209, 214, 298, 298, 312, 320, 321, 324, 325, 337, 346, 350, 353, 354], "highest_longitudinal_frequency_at_gamma_cm-1": 358, "frequencies_at_zone_boundary_cm-1": {"q = (0, 0, 1/2)": [28, 28, 31, 31, 58, 58, 60, 60, 70, 70, 72, 72, 77, 77, 80, 80, 83, 83, 86, 86, 95, 95, 99, 99, 101, 101, 103, 103, 106, 106, 116, 116, 118, 118, 118, 118, 118, 118, 122, 122, 123, 123, 128, 128, 129, 129, 132, 132, 135, 135, 136, 136, 142, 142, 142, 142, 144, 144, 147, 147, 152, 152, 158, 158, 167, 167, 170, 170, 195, 195, 212, 212, 298, 298, 315, 315, 324, 324, 336, 336, 349, 349, 354, 354], "q = (1, 0, 0)": [37, 37, 39, 39, 63, 63, 65, 70, 71, 71, 73, 76, 76, 76, 81, 82, 82, 87, 89, 90, 92, 93, 93, 93, 97, 99, 101, 103, 106, 108, 110, 111, 111, 111, 112, 116, 116, 119, 120, 121, 123, 123, 126, 128, 130, 130, 133, 134, 134, 134, 135, 136, 138, 139, 141, 144, 149, 149, 152, 152, 156, 156, 157, 158, 161, 166, 170, 174, 191, 193, 212, 215, 299, 299, 315, 320, 324, 324, 337, 341, 345, 352, 353, 353], "q = (1, 0, 1/2)": [49, 49, 50, 50, 58, 58, 59, 59, 72, 72, 74, 74, 77, 77, 85, 85, 86, 86, 87, 87, 90, 90, 92, 92, 92, 92, 104, 104, 107, 107, 111, 111, 113, 113, 114, 114, 116, 116, 120, 120, 124, 124, 125, 125, 129, 129, 132, 132, 136, 136, 136, 136, 138, 138, 142, 142, 151, 151, 154, 154, 155, 155, 160, 160, 163, 163, 172, 172, 192, 192, 214, 214, 299, 299, 317, 317, 324, 324, 338, 338, 348, 348, 353, 353], "q = (1/2, 1/2, 0)": [51, 51, 59, 59, 63, 63, 65, 65, 71, 71, 75, 75, 78, 78, 80, 80, 85, 85, 86, 86, 90, 90, 92, 92, 97, 97, 98, 98, 107, 107, 108, 108, 114, 114, 116, 116, 118, 118, 122, 122, 125, 125, 128, 128, 131, 131, 135, 135, 136, 136, 138, 138, 144, 144, 145, 145, 149, 149, 153, 153, 160, 160, 163, 163, 164, 164, 171, 171, 195, 195, 216, 216, 300, 300, 316, 316, 324, 324, 331, 331, 348, 348, 356, 356], "q = (1/2, 1/2, 1/2)": [54, 54, 58, 58, 64, 64, 65, 65, 69, 69, 72, 72, 75, 75, 82, 82, 83, 83, 88, 88, 93, 93, 96, 96, 98, 98, 100, 100, 106, 106, 109, 109, 111, 111, 114, 114, 120, 120, 123, 123, 127, 127, 129, 129, 130, 130, 132, 132, 135, 135, 138, 138, 140, 140, 144, 144, 152, 152, 155, 155, 159, 159, 160, 160, 165, 165, 171, 171, 195, 195, 215, 215, 299, 299, 315, 315, 327, 327, 328, 328, 349, 349, 356, 356]}, "dispersion_cm-1": {"(ζ, 0, 0)": {"ζ = 0": [0, 0, 0, 45, 45, 49, 55, 65, 68, 70, 73, 74, 80, 81, 84, 85, 86, 87, 89, 93, 95, 96, 98, 102, 102, 103, 103, 106, 106, 108, 109, 113, 115, 118, 118, 118, 118, 119, 119, 120, 123, 127, 128, 129, 130, 131, 132, 132, 135, 135, 136, 138, 140, 141, 142, 144, 145, 146, 147, 148, 149, 150, 153, 155, 163, 166, 169, 169, 196, 199, 209, 214, 298, 298, 312, 321, 324, 325, 337, 341, 346, 350, 353, 354], "ζ = 1/2*": [20, 20, 39, 47, 50, 54, 56, 65, 66, 69, 73, 79, 80, 81, 82, 82, 84, 91, 91, 93, 94, 95, 95, 97, 99, 102, 104, 105, 106, 107, 109, 110, 112, 113, 115, 116, 118, 119, 119, 122, 123, 124, 125, 127, 128, 129, 132, 134, 135, 136, 137, 140, 141, 141, 141, 143, 145, 147, 148, 151, 154, 154, 155, 158, 161, 167, 168, 171, 195, 195, 211, 215, 298, 298, 314, 320, 324, 325, 337, 341, 345, 351, 353, 354], "ζ = 1": [37, 37, 39, 39, 63, 63, 65, 70, 71, 71, 73, 76, 76, 76, 81, 82, 82, 87, 89, 90, 92, 93, 93, 93, 97, 99, 101, 103, 106, 108, 110, 111, 111, 111, 112, 116, 116, 119, 120, 121, 123, 123, 126, 128, 130, 130, 133, 134, 134, 134, 135, 136, 138, 139, 141, 144, 149, 149, 152, 152, 156, 156, 157, 158, 161, 166, 170, 174, 191, 193, 212, 215, 299, 299, 315, 320, 324, 324, 337, 341, 345, 352, 353, 353]}, "(0, ζ, 0)": {"ζ = 0": [0, 0, 0, 45, 45, 49, 55, 65, 68, 70, 73, 74, 80, 81, 84, 85, 86, 87, 89, 93, 94, 95, 96, 102, 102, 103, 103, 106, 106, 108, 109, 113, 115, 116, 118, 118, 118, 118, 119, 121, 123, 128, 129, 130, 131, 131, 132, 132, 135, 135, 136, 138, 141, 142, 143, 145, 146, 147, 147, 148, 149, 150, 153, 155, 161, 163, 166, 187, 193, 196, 209, 214, 298, 298, 312, 320, 321, 324, 325, 343, 346, 350, 353, 358], "ζ = 1/2*": [50, 51, 57, 62, 63, 63, 66, 67, 69, 71, 74, 75, 77, 79, 80, 81, 82, 84, 84, 88, 90, 91, 94, 96, 96, 99, 99, 99, 107, 107, 109, 110, 111, 111, 114, 116, 117, 119, 121, 123, 124, 125, 126, 128, 131, 133, 134, 136, 137, 138, 139, 141, 142, 143, 146, 146, 148, 150, 152, 155, 159, 161, 161, 161, 164, 165, 171, 171, 195, 195, 216, 216, 299, 300, 314, 318, 323, 325, 330, 332, 347, 348, 356, 357], "ζ = 1": [37, 37, 39, 39, 63, 63, 65, 70, 71, 71, 73, 76, 76, 76, 81, 82, 82, 87, 89, 90, 92, 93, 93, 93, 97, 99, 101, 103, 106, 108, 110, 111, 111, 111, 112, 116, 116, 119, 120, 121, 123, 123, 126, 128, 130, 130, 133, 134, 134, 134, 135, 136, 138, 139, 141, 144, 149, 149, 152, 152, 156, 156, 157, 158, 161, 166, 170, 174, 191, 193, 212, 215, 299, 299, 315, 320, 324, 324, 337, 341, 345, 352, 353, 353]}, "(0, 0, ζ)": {"ζ = 0": [0, 0, 0, 45, 46, 49, 55, 65, 68, 70, 73, 74, 80, 81, 84, 86, 86, 87, 89, 93, 94, 95, 96, 102, 103, 103, 103, 106, 106, 108, 109, 113, 115, 116, 118, 118, 118, 119, 119, 119, 121, 123, 128, 130, 131, 132, 132, 133, 135, 135, 136, 138, 140, 141, 144, 144, 145, 146, 147, 147, 148, 150, 153, 155, 163, 166, 169, 181, 193, 196, 209, 214, 298, 298, 312, 320, 321, 324, 335, 337, 346, 353, 354, 354], "ζ = 1/4*": [15, 17, 31, 39, 42, 53, 58, 65, 71, 72, 72, 74, 77, 82, 83, 84, 85, 86, 87, 89, 91, 95, 96, 98, 102, 102, 104, 105, 106, 106, 114, 115, 116, 116, 117, 117, 118, 120, 120, 121, 122, 127, 127, 129, 131, 131, 132, 132, 133, 135, 136, 140, 140, 141, 141, 143, 144, 145, 147, 147, 151, 153, 155, 156, 164, 165, 169, 178, 194, 195, 210, 213, 298, 298, 313, 318, 323, 324, 335, 337, 347, 352, 354, 354], "ζ = 1/2": [28, 28, 31, 31, 58, 58, 60, 60, 70, 70, 72, 72, 77, 77, 80, 80, 83, 83, 86, 86, 95, 95, 99, 99, 101, 101, 103, 103, 106, 106, 116, 116, 118, 118, 118, 118, 118, 118, 122, 122, 123, 123, 128, 128, 129, 129, 132, 132, 135, 135, 136, 136, 142, 142, 142, 142, 144, 144, 147, 147, 152, 152, 158, 158, 167, 167, 170, 170, 195, 195, 212, 212, 298, 298, 315, 315, 324, 324, 336, 336, 349, 349, 354, 354]}}, "density_of_states": {"bin_width_cm-1": 20, "percent_of_modes": [0, 1, 5, 11, 15, 14, 17, 12, 6, 2, 2, 0, 0, 0, 2, 2, 5, 5]}, "mean_frequency_cm-1": 147, "mean_frequency_by_element_cm-1": {"Sr": 107, "Al": 297, "As": 137}, "debye_temperature_of_the_mean_frequency_K": 282, "widest_gap_cm-1": 82, "branch_groups": [{"branches": 70, "range_cm-1": [0, 199], "kinetic_energy_percent": {"Sr": 51, "As": 47}}, {"branches": 2, "range_cm-1": [209, 216], "kinetic_energy_percent": {"As": 91}}, {"branches": 2, "range_cm-1": [298, 300], "kinetic_energy_percent": {"Al": 88}}, {"branches": 10, "range_cm-1": [312, 358], "kinetic_energy_percent": {"Al": 85, "As": 13}}], "zero_point_energy_meV_per_atom": 27.3, "vibrational_free_energy_meV_per_atom": {"50 K": 27, "100 K": 22, "200 K": -1, "298 K": -35, "600 K": -182, "1000 K": -437}, "vibrational_entropy_J_per_K_mol_atoms": {"50 K": 4.9, "100 K": 14.4, "200 K": 28.5, "298 K": 37.7, "600 K": 54.6, "1000 K": 67.3}, "isochoric_heat_capacity_J_per_K_mol_atoms": {"50 K": 9.6, "100 K": 17.5, "200 K": 22.3, "298 K": 23.7, "600 K": 24.6, "1000 K": 24.8}, "isochoric_specific_heat_at_298_K_J_per_g_K": 0.322, "mean_on_site_force_constant_N_per_m": {"Sr": 67, "Al": 150, "As": 97}, "rms_displacement_along_one_axis_at_298_K_Å": {"Sr": 0.106, "Al": 0.094, "As": 0.1}, "rms_displacement_along_one_axis_at_0_K_Å": {"Sr": 0.045, "Al": 0.051, "As": 0.045}, "rms_displacement_by_axis_at_298_K_Å": {"Sr": {"a": 0.107, "b": 0.109, "c": 0.103}, "Al": {"a": 0.094, "b": 0.093, "c": 0.095}, "As": {"a": 0.097, "b": 0.105, "c": 0.098}}}, "structure": {"cell": {"a": 19.129, "b": 6.564, "c": 12.688}, "sites": [["Sr", "8f", 0, 0.174, 0.1512], ["Sr", "16g", 0.1769, 0.1877, 0.8687], ["Al", "8d", 0.4153, 0, 0], ["As", "8f", 0, 0.2096, 0.3976], ["As", "16g", 0.1586, 0.2042, 0.6201]], "relaxed_in": "r²SCAN+rVV10", "starting_structure": "a measured one from the Crystallography Open Database"}, "ground_state": {"method": "r²SCAN+rVV10", "program": "dft", "energy_above_hull_meV_per_atom": 0, "magnetic_order": "none"}, "notes_on_the_results": {"notes": ["The zone's boundary is listed only where a wave doubles the cell. The softest mode there has 52% of its kinetic energy on Sr and 43% on As, and moves the atoms mostly along a.", "The remaining notes are on the crystal's structure and ground state.", "Learned potentials relaxed some other structures of this formula and put them higher, and DFT didn't calculate them, so one may still be lower."]}, "run_times": {"this_property": ["r²SCAN+rVV10 single point, 103 runs: from 25 s (28 atoms, 48 k-points) to 2.5 min (56 atoms, 24 k-points) on 16 vCPUs, summing to 2.2 h.", "r²SCAN DFPT permittivity and Born charges with their ground state (28 atoms, 45 k-points, further k-points of its own for the field's response): 3.3 min on 16 vCPUs (AMD EPYC).", "phonopy, phonon spectrum and thermal properties from given force constants (28 atoms): 6 s on 4 vCPUs (AMD EPYC).", "phonopy, phonon density of states from given force constants (28 atoms): 2 s on 4 vCPUs (AMD EPYC).", "phonopy, phonon dispersion from given force constants (28 atoms): 2 s on 4 vCPUs (AMD EPYC).", "Together these used 36 vCPU-hours."]}}